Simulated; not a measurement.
{"formula": "Ni2RhSi2", "space_group": "C2/m", "property": "plasma frequency and Fermi velocity", "method": {"name": "r²SCAN", "program": "The DFT code and BoltzTraP2 26.3.1", "known_error": "In our tests on 28 metals, its plasma frequencies missed the measured ones by 13% in the median and were mostly too high, most of all in the magnets Fe and FeSn, at 1.7 and 2.6 times the measured."}, "notes": ["BoltzTraP2 interpolated the bands from 457 irreducible k-points. The sums over the Fermi surface are at 300 K, without spin–orbit coupling. The plasma frequency is Drude's, unscreened. All electrons are taken to have one mean free path λ, which isn't calculated. Correlations that make electrons heavier are left out."], "structure": {"cell": {"a": 12.027, "b": 2.977, "c": 8.176, "beta": 125.04}, "sites": [["Ni", "4i", 0.0341, 0, 0.1857], ["Ni", "4i", 0.2465, 0, 0.6129], ["Rh", "4i", 0.336, 0, 0.1993], ["Si", "4i", 0.3696, 0, 0.9415], ["Si", "4i", 0.4235, 0, 0.5576]], "relaxed_in": "r²SCAN", "starting_structure": "a calculated one from the Alexandria database"}, "values": {"plasma_frequency_eV": 3.1, "rms_fermi_velocity_1e5_m_per_s": 3.29, "resistivity_times_mean_free_path_1e-16_ohm_m2": 19.1, "lowest_plasma_frequency_eV": 2.05, "highest_plasma_frequency_eV": 3.93, "resistivity_times_mean_free_path_along_best_axis_1e-16_ohm_m2": 12.7, "resistivity_times_mean_free_path_along_worst_axis_1e-16_ohm_m2": 34.2}, "ground_state": {"method": "r²SCAN", "program": "dft", "energy_above_hull_meV_per_atom": 96, "magnetic_order": "none"}, "notes_on_the_results": {"notes": ["The plasma frequency is 3.93 eV along b, 3.03 at 13° from the normal to the bc plane and 2.05 at 13° from c, with a root mean square of 3.10. On their own k-mesh, these sums have 0.41 states per eV and atom at the Fermi level.", "The resistivity times λ is 12.7 × 10⁻¹⁶ Ω m² along b, 20.4 at 9° from the normal to the bc plane and 34.2 at 9° from c, with a harmonic mean of 19.1."]}, "run_times": {"this_property": ["r²SCAN single point with band energies, 3 runs (10 atoms, 400 k-points): from 11 s (bands at 457 k-points) to 14 s (bands at 320 k-points) on 16 vCPUs (AMD EPYC), summing to 38 s.", "BoltzTraP2, band interpolation and Boltzmann transport, 2 runs (10 atoms, 5 bands): 4 s (198 irreducible k-points) and 4 s (457 irreducible k-points) on 4 vCPUs (AMD EPYC).", "Together these used 11 vCPU-minutes."]}}